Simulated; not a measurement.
{"fragment": "HN(CH3)2", "formula": "C2H7N", "face": "Mo₅Si₃(110)", "about": "Part of a network of reactions for the thermal atomic layer deposition of Mo5Si3 on itself. The slab was cut from the crystal at rev-vdW-DF2's lattice (a = 9.661, c = 4.905 Å), and is 6.8 Å thick, with its lowest 39% of atoms held and Si outermost. In rev-vdW-DF2 it had the lowest surface energy of 18 endings of 3 low-index faces that aren't polar, each in its smallest cell, at chemical potentials midway between those of the film's equilibria with its two neighbouring solids. In rev-vdW-DF2's tests of this slab with Cl, CO and an adatom, a finer k-mesh than the energies' moved an energy of adsorption by up to 0.01 eV (0.7%), a wider cell (where the site was the same) by 0.010 eV (0.5%), and more held layers by 0.11 eV (5.8%), where the percentages are of those energies' mean size.", "method": "Plane-wave PAW DFT. rev-vdW-DF2 made the structures and vibrations, from starts that learned potentials proposed, and r²SCAN+rVV10, optB88-vdW and RPBE are single points on those structures. optB88-vdW is close kin to rev-vdW-DF2, so their agreement shows little, and RPBE has no dispersion, so it binds large fragments too weakly. A star marks what is adsorbed. Each fragment is alone in its cell on a clean face, where a film that grows is crowded and rough. Energies are electronic, with no zero-point energy unless they say so. The slab is Mo30Si24, with its lowest 21 atoms held, in a cell of 1.01 nm² by 25 Å, with a dipole correction. Its k-mesh is 2×2 shifted for structures and 3×3 for energies, which are extrapolated from a Gaussian smearing of 0.2 eV. Each energy had a search for lower electronic states. rev-vdW-DF2's also tested for a magnet, and the other methods have spin only where it found one. Free molecules and solids were relaxed in rev-vdW-DF2 too, in cells and meshes of their own, and each method has one cutoff for them and the slab. Atoms count as bonded within 1.22 times the sum of their covalent radii plus 0.1 Å, and hollows of different stacking aren't told apart. Wavenumbers are with the slab held still, so by the reduced mass the stretch of a bond to one of its atoms is too low, by up to about half where that atom is much the lighter.", "search": "The learned potential PET-MAD relaxed 112 starts, which were made by docking it at random sites. It then tried 64 changes to the lowest. Another learned potential relaxed 144 more starts. DFT relaxed 5 of the proposed structures.", "known_errors": ["Against 9 binding energies of H, O and small molecules on Ru, Rh and Ir, derived from measurements, the mean absolute error was 0.33 eV (29% of the mean size) in rev-vdW-DF2, 0.49 (43%) in r²SCAN+rVV10, 0.33 (29%) in optB88-vdW and 0.29 (25%) in RPBE. In rev-vdW-DF2, all of them were too strong. RPBE's error is mostly that of NH₃ and two alkanes, which it binds too weakly or not at all. In rev-vdW-DF2, 7 differences between them of over 0.2 eV (0.61 on average) were 25% off, and 100% had the right sign. So rev-vdW-DF2 missed our pass mark (0.2 eV and 25%, with differences under 50% off and 85% right in sign). Trends between faces are barely tested. No measured case had a halogen, a precursor or a large ligand, or was on Mo or a compound.", "A random 75 early fragments were searched again, about three times as hard and from another seed. In rev-vdW-DF2 that found a state over 0.1 eV lower (3% of a mean formation energy) in 6 of them, by at most 0.8 eV. The larger ones among them had had about 50 to 65 starts on PET-MAD, where later ones have 112."], "adsorption_energy_eV": {"reaction": "HN(CH3)2(g) → HN(CH3)2*", "rev-vdW-DF2": -1.1, "r²SCAN+rVV10": -1.18, "optB88-vdW": -1.14, "RPBE": -0.21, "range": "0.97 eV, 107% of their mean size (0.08 eV without RPBE)", "signs": "agree"}, "formation_energy_eV": {"reaction": "2 CH4(g) + NH3(g) → HN(CH3)2* + 2 H2(g)", "rev-vdW-DF2": 0.79, "r²SCAN+rVV10": 0.93, "optB88-vdW": 0.74, "RPBE": 1.98, "range": "1.24 eV, 112% of their mean size (0.19 eV without RPBE)", "signs": "agree"}, "desorption": {"about": "Whole, by detailed balance with an ideal gas, assuming that every collision sticks with no barrier, on 15 sites a nm². It may react sooner. The adsorbate's atoms vibrate harmonically on a rigid slab, with imaginary modes and those under 50 cm⁻¹ raised to that, which understates the entropy of what is loosely bound.", "°C": [200, 300, 400], "rev-vdW-DF2_zero_point_change_on_adsorbing_eV": 0.07, "free_energy_of_adsorption_at_10_Pa_eV": {"rev-vdW-DF2": [0.23, 0.49, 0.75], "r²SCAN+rVV10": [0.15, 0.41, 0.67], "optB88-vdW": [0.19, 0.45, 0.71]}, "log10_rate_constant_per_s": {"rev-vdW-DF2": [6.5, 8.4, 9.6], "r²SCAN+rVV10": [5.7, 7.7, 9.0], "optB88-vdW": [6.1, 8.0, 9.3], "range": [0.8, 0.7, 0.6]}, "unbound_at_this_structure_or_too_weakly_bound_for_a_rate_in": ["RPBE"]}, "in_rev-vdW-DF2": {"bonded": "N to 1 Mo", "bonds_to_the_slab_Å": {"N5–Mo(s)": [2.37]}, "own_bonds_Å": {"C1–N5": 1.48, "N5–C7": 1.48}, "bader_charge_e": 0.04, "bader_charges_e": {"C1": 0.29, "N5": -0.99, "C7": 0.29}, "work_function_eV": {"clean": 4.92, "with_it": 4.06}, "d_band_centre_of_the_bonded_atoms_when_clean_eV": -0.32, "largest_move_of_a_slab_atom_Å": 0.23, "wavenumbers_cm-1": "77 86 102 189 231 252 259 354 439 860 981 982 1029 1098 1175 1228 1366 1380 1403 1421 1431 1440 1444 2915 2918 2994 2996 3020 3022 3196", "poses_and_their_eV_above_it_on_the_structures_mesh": [["N to 1 Mo", 0.0], ["N to 1 Mo", 0.04], ["N to 1 Si", 0.11]], "structure_Å": "C1 0.00 0.00 2.28; H2 0.33 0.42 3.25; H3 -0.69 -0.84 2.47; H4 0.87 -0.38 1.73; N5 -0.70 1.03 1.48; H6 -0.01 1.79 1.32; C7 -1.79 1.64 2.29; H8 -2.24 2.47 1.73; H9 -1.39 2.01 3.25; H10 -2.56 0.88 2.48; Mo(s) -1.18 0.52 -0.78"}, "run_times": ["a search for a fragment's poses with the learned potential PET-MAD (64 atoms): 424 s on 16 vCPUs (AMD EPYC).", "relaxations with a learned potential, and not DFT (64 atoms): 13 s on one shared H100.", "rev-vdW-DF2 relaxation of a slab, 6 runs (54 to 64 atoms): 20 to 160 s each on 16 vCPUs (AMD EPYC, Intel Xeon).", "rev-vdW-DF2 single point on a slab, with a search for lower electronic states, 3 runs (54 to 64 atoms): 17 to 218 s each on 16 vCPUs (AMD EPYC, Intel Xeon).", "r²SCAN+rVV10 single point on a slab, with a search for lower electronic states, 2 runs (54 to 64 atoms): 51 to 131 s each on 16 vCPUs (AMD EPYC).", "optB88-vdW single point on a slab, with a search for lower electronic states, 2 runs (54 to 64 atoms): 29 to 41 s each on 16 vCPUs (AMD EPYC, Intel Xeon).", "RPBE single point on a slab, with a search for lower electronic states, 2 runs (54 to 64 atoms): 29 to 41 s each on 16 vCPUs (AMD EPYC, Intel Xeon).", "rev-vdW-DF2 force constants of an adsorbate by finite differences in the DFT code, 2 runs (64 atoms): 295 to 860 s each on 16 vCPUs (AMD EPYC, Intel Xeon)."]}